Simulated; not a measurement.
{"formula": "Rb2CdI2Cl2", "space_group": "Ama2", "property": "effective masses", "method": {"name": "r²SCAN+rVV10 without spin–orbit coupling or phonons, as the bare bands' conductivity masses, averaged over each edge's carriers at 300 K", "program": "The DFT code and BoltzTraP2 26.3.1", "known_error": "We have no test on bands as narrow as its holes', whose masses depend strongly on the functional, and whose real carriers often hop as small polarons, while in our tests the electrons' masses of 12 semiconductors were 8% off HSE06's."}, "notes": ["A carrier's mass is the harmonic mean over directions.", "The distance to the next band is the least at one k-point, among the states within 0.1 eV of the edge.", "Spin–orbit coupling on its heavy atoms can change the masses markedly.", "Coordinates of k are in the reciprocal axes of the conventional cell.", "The remaining notes are on the crystal's structure and ground state.", "The gap of a halide in r²SCAN+rVV10 is typically 25 to 35% too narrow, by our tests.", "With spin–orbit coupling a gap in r²SCAN+rVV10 is usually too narrow, so it needn't be nearer the real one than the gap without."], "caution": "Some of these results are doubtful; see the notes after them.", "structure": {"cell": {"a": 11.286, "b": 11.296, "c": 8.233}, "sites": [["Rb", "4a", 0, 0, 0], ["Rb", "4b", 0.25, 0.1681, 0.4522], ["Cd", "4b", 0.25, 0.2828, 0.9405], ["I", "8c", 0.0508, 0.305, 0.1378], ["Cl", "4b", 0.25, 0.0804, 0.8229], ["Cl", "4b", 0.25, 0.4276, 0.7122]], "relaxed_in": "r²SCAN+rVV10", "starting_structure": "a calculated one, made by putting other elements into a structure from the Materials Project or the Crystallography Open Database and relaxing it with the learned potential PET-OMat"}, "values": {"electron_mass_mₑ": 0.49, "electron_masses_by_direction_mₑ": {"along a": 0.43, "along c": 0.47, "along b": 0.58}, "electron_density_of_states_mass_mₑ": 0.47, "effective_density_of_conduction_states_at_300_K_per_cm3": 8.1e+18, "conduction_bottom_at": "Γ", "distance_to_the_next_conduction_band_eV": 0.89, "hole_mass_mₑ": 13, "hole_masses_by_direction_mₑ": {"along c": 10, "along b": 10, "along a": 30}, "hole_density_of_states_mass_mₑ": 12, "effective_density_of_valence_states_at_300_K_per_cm3": 1e+21, "valence_top_at": "zone-boundary point k = (0, 1, 0)", "distance_to_the_next_valence_band_eV": 0.0}, "ground_state": {"method": "r²SCAN+rVV10", "program": "dft", "energy_above_hull_meV_per_atom": 33, "magnetic_order": "none"}, "notes_on_the_results": {"notes": ["With spin–orbit coupling the valence top is at Γ, so the holes' masses may differ from these.", "The remaining notes are on the crystal's structure and ground state.", "The crystal lies 33 meV per atom above another structure of this formula, one from Alexandria in space group I4/mmm."]}, "run_times": {"this_property": ["r²SCAN+rVV10 single point with band energies, 6 runs (14 atoms, 18 k-points): from 20 s (bands at 35 k-points) to 1.7 min (bands at 320 k-points) on 16 vCPUs (Intel Xeon), summing to 6.3 min.", "BoltzTraP2, band interpolation and Boltzmann transport (14 atoms, 9 bands, 324 irreducible k-points): 7 s on 4 vCPUs (Intel Xeon).", "Together these used 1.7 vCPU-hours."]}}